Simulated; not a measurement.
{"formula": "Co3Pd", "space_group": "P6_3/mmc", "property": "electric field gradients and quadrupole couplings", "method": {"name": "r²SCAN", "program": "dft", "known_error": "In our tests on 74 crystals, none a known magnet or with a U, 83 quadrupole couplings lay typically 10% from the measured ones, but small ones can be far off, and in four salts with nearly degenerate d orbitals Fe's Mössbauer splittings were mostly 1.6 to 3 times too large."}, "notes": ["The gradients are for atoms at rest. Vzz is the tensor's principal value of largest size. A coupling is the size of eQVzz/h, for the isotope's tabulated quadrupole moment Q (Stone, IAEA, INDC(NDS)-0833, 2021).", "The gradients are those of the magnetic state, whose order, uneven filling of the orbitals or slight distortion can give a site a gradient or an asymmetry that the structure's symmetry forbids. Where it makes a site's atoms differ, the largest is given. An NQR line leaves out the hyperfine field of that order, which would split it.", "The remaining notes are on the crystal's structure and ground state.", "r²SCAN puts the magnetic metals Cr, Fe and Co too low in energy beside many of their compounds, so one that has been made can seem unstable, most of all where that element is among its competing phases.", "r²SCAN can give a metal moments that are too large, or that the real one lacks, and can choose the wrong order."], "caution": "Some of these results are doubtful; see the notes after them.", "values": {"sites": {"Co": {"Vzz_1e21_V_per_m2": 1.15, "asymmetry": 0.35, "Vzz_axis": "at right angles to c", "isotope": "59Co", "quadrupole_coupling_size_MHz": 11.7, "highest_NQR_line_MHz": 2.47}, "Pd": {"Vzz_1e21_V_per_m2": null}}}, "structure": {"cell": {"a": 5.172, "c": 4.106}, "sites": [["Co", "6h", 0.8434, 0.6868, 0.25], ["Pd", "2c", "1/3", "2/3", 0.25]], "relaxed_in": "r²SCAN", "starting_structure": "a calculated one from the Open Quantum Materials Database"}, "ground_state": {"method": "r²SCAN", "program": "dft", "energy_above_hull_meV_per_atom": 24, "magnetic_order": "ferromagnetic"}, "notes_on_the_results": {"notes": ["In 10²¹ V/m², Vzz comes out as +0.1 (asymmetry 0.00) at Pd. That isn't given as a value, since it changes much with the k-points.", "By Löwdin's projections, Co's d orbitals hold 7.72 electrons, and dxy + dx²−y² − (dxz + dyz)/2 − dz² is +0.02, with z along the axis of Vzz. These counts move charge from anions to cations, so they compare only between sites with like neighbours, and to about 0.03 electron. A positive imbalance makes Vzz more positive, but uneven p orbitals, which aren't counted, often outweigh it.", "The remaining notes are on the crystal's structure and ground state.", "Learned potentials relaxed some other structures of this formula and put them higher, and DFT didn't calculate them, so one may still be lower."]}, "run_times": {"this_property": ["r²SCAN single point with electric field gradients, 2 runs (8 atoms, spin-polarised): 31 s (2,304 k-points) and 55 s (5,120 k-points) on 16 vCPUs (AMD EPYC).", "r²SCAN single point (8 atoms, 1,200 k-points, spin-polarised): 78 s on 4 vCPUs (AMD EPYC).", "Together these used 28 vCPU-minutes."]}}